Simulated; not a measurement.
{"formula": "MnInPuCl6", "space_group": "P-31c", "property": "refractive index and optical absorption", "method": {"name": "r²SCAN+U+rVV10 by independent particles, moved to HSE06's gap, without excitons, local fields, phonons or spin–orbit coupling", "program": "dft", "known_error": "We have no test on magnets, and in our tests on 54 other crystals with direct gaps over 1.2 eV, it missed the refractive index measured below the gap by 3% on average."}, "notes": ["Spin–orbit coupling, which is left out, splits a partly filled f shell, and may change the gap and this spectrum markedly.", "The onsets share the error of HSE06's gap. We have no test on such magnets, and in our tests on four magnetic dioxides of actinides HSE06 missed the measured gap by 0.3 eV on average.", "The remaining notes are on the crystal's structure and ground state.", "A partly filled 5f shell has several states in r²SCAN, and a calculation can end in one that is up to 0.1 eV per atom above the lowest, with another gap and another ranking of the magnetic orders.", "r²SCAN puts the filled 5f levels of plutonium too high and the empty ones too low, so the real gap may be much wider than r²SCAN's, as it was by 1.5 to 2 eV in our tests of three dioxides.", "With spin–orbit coupling a gap in r²SCAN+U+rVV10 is usually too narrow, so it needn't be nearer the real one than the gap without.", "r²SCAN+U+rVV10 can choose the wrong magnetic order, or give one to a crystal that really has none."], "caution": "Some of these results are doubtful; see the notes after them.", "structure": {"cell": {"a": 6.888, "c": 13.101}, "sites": [["Mn", "2c", "1/3", "2/3", 0.25], ["In", "2b", 0, 0, 0], ["Pu", "2d", "2/3", "1/3", 0.25], ["Cl", "12i", 0.0199, 0.3812, 0.1367]], "relaxed_in": "r²SCAN+U+rVV10 (U = 1.7 eV on Mn)", "starting_structure": "a calculated one from the Alexandria database"}, "values": {"refractive_index_at_long_wavelengths": 1.78, "electronic_permittivity": 3.18, "refractive_index_at_589_nm": 1.82, "refractive_index_at_589_nm_by_polarisation": {"across c": 1.83, "along c": 1.8}, "birefringence_at_long_wavelengths": 0.022, "birefringence_at_589_nm": 0.023, "abbe_number": 32, "onset_of_direct_absorption_at_1_per_μm_eV": 3.9, "onset_above_band_gap_eV": 0.74, "onset_of_direct_absorption_at_10_per_μm_eV": 5.76, "direct_absorption_at_589_nm_per_μm": 0, "efficiency_of_an_ideal_solar_cell_0.5_μm_thick_by_direct_absorption_percent": 0.5}, "ground_state": {"method": "r²SCAN+U+rVV10", "program": "dft", "energy_above_hull_meV_per_atom": 63, "magnetic_order": "antiferromagnetic"}, "notes_on_the_results": {"notes": ["Every transition is moved up by 2.04 eV, which makes the least direct gap 3.16 eV, as in HSE06. That is also its band gap, to within 0.02 eV.", "The transition across r²SCAN+U+rVV10's least direct gap is forbidden or nearly so: its Kane energy 2|p|²/m is under 0.01 eV. No transition at that point up to 3.0 eV higher has a mean Kane energy of 1 eV.", "Direct absorption that is under 1 per μm, but can still matter in a thick piece, begins at the least direct gap of 3.16 eV.", "Some polarisation reaches 1 per μm at 3.34 eV, but from 3.38 to 3.83 eV none does, and only at 4.01 eV do they all. By axis, it is first reached at 3.91 eV across c and 3.88 eV along c. In between, the strongest absorption falls back to 0.00 per μm, at 3.70 eV.", "Up to 10 eV, the mean ε₂, smoothed by 0.1 eV, has peaks of 0.26 at 4.1 eV, 3.0 at 6.7 eV and 3.8 at 8.8 eV.", "Sunlight (AM1.5G) offers 1.2 mA/cm² above the band gap of 3.15 eV, of which a film 500 nm thick on a mirror, with no reflection at its front, absorbs 0.2. With only the radiative loss of a perfect absorber with that gap, a film's efficiency would be 0.5%. That is as uncertain as the absorption near the edge.", "The shift exceeds the gap that it corrects, so the strength of the absorption near the edge is uncertain. Where that absorption is strong, the index is uncertain too, even at long wavelengths. In a magnet one shift for all transitions is crude, and those within an ion's own shell, which colour many such crystals, are missing. Its magnetic order, with its orbitals, has less symmetry than the given structure, and so adds to any difference between polarisations. Domains, or warmth, would average that part out. With Pu, spin–orbit coupling could lower the edge by anything from almost nothing to about 1.2 eV, and no value from this spectrum is corrected for that. If p, d or f levels of Pu form a band edge, spin–orbit coupling mixes them, which can brighten a weak or forbidden transition, though not one that parity forbids, and can shrink the spread between polarisations. r²SCAN+U+rVV10 misplaces the f levels of Pu, so the transitions from or to them are unreliable.", "The order of its spins splits polarisations that the given structure makes alike, so the spread of the onsets is unsure, and the birefringence may owe something to that order.", "A weaker band lies below the main absorption, and the onset at 1 per μm may be either's.", "The remaining notes are on the crystal's structure and ground state.", "The ground state's moments on plutonium are the spins alone, without the orbital moments that spin–orbit coupling brings. The real moments on plutonium, and their order, may be quite different, or they may vanish.", "In its magnetic order, a distortion strains the crystal by up to 0.3% and shifts atoms by up to 0.03 Å, which is averaged out in the structure that is given.", "The ground state's band edges weren't searched for again with spin–orbit coupling, so its gap with that may be too wide."]}, "run_times": {"this_property": ["HSE06 single point with band energies, 2 runs (36 atoms, 6 k-points, bands at 6 k-points, spin-polarised): 26 to 29 min each on 32 vCPUs (Intel Xeon).", "PBEsol+U single point, 2 runs (36 atoms, 4 k-points, spin-polarised): 30 to 80 s each on 4 vCPUs (AMD EPYC).", "PBEsol+U search for the lowest filling of the orbitals (36 atoms, 4 k-points, spin-polarised, light settings): 2.8 min on 16 vCPUs (Intel Xeon).", "r²SCAN+U+rVV10 single point with independent-particle optics (36 atoms, 54 k-points, 256 empty bands, k·p interpolation between the k-points, spin-polarised): 80 min on 32 vCPUs (Intel Xeon).", "r²SCAN+U+rVV10 single point with independent-particle optics (36 atoms, 54 k-points, 1 k-point for the optics, 124 empty bands, spin-polarised): 5.5 min on 16 vCPUs (Intel Xeon).", "Together these used 74 vCPU-hours."]}}